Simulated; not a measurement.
{"formula": "Sc2(CN2)3", "space_group": "R-3c", "property": "electronic permittivity and Born charges", "method": {"name": "HSE06 perturbation theory, with the ions held, on the structure from r²SCAN", "program": "dft", "known_error": "In our tests of HSE06 on 19 crystals without moments, the electronic permittivity was typically 2% from the measured one, and at worst 35% too low."}, "notes": ["The indices and the reflectance, at normal incidence, hold well below the gap and above the vibrations, and the polarisability is by Clausius and Mossotti's relation. A single permittivity is a mean over directions, and the single index and the reflectance follow from the mean electronic permittivity. The principal indices are listed lowest first, and the birefringence is their spread.", "Tensors have x along a and y in the plane of a and b, and a Born tensor is that of the atom at its site's listed position, with a row for each direction of the field.", "The structure's stability wasn't tested in HSE06.", "The remaining notes are on the crystal's structure and ground state.", "The gap in r²SCAN is typically 20 to 30% too narrow, by our tests."], "values": {"electronic_permittivity": 3.98, "refractive_index": 1.99, "principal_refractive_indices": [1.753, 1.753, 2.405], "birefringence": 0.651, "reflectance_below_the_gap": 0.11, "electronic_polarisability_Å3_per_formula_unit": 17.6, "electronic_permittivity_tensor": [[3.07, 0, 0], [0, 3.07, 0], [0, 0, 5.78]], "born_charges_e": [{"site": "Sc", "mean": 4.36, "tensor": [[3.71, 0.12, 0], [-0.12, 3.71, 0], [0, 0, 5.67]]}, {"site": "C", "mean": 2.11, "tensor": [[0.15, 0, 0], [0, 0.8, -1.92], [0, -1.62, 5.39]]}, {"site": "N", "mean": -2.51, "tensor": [[-1.83, -0.21, 1.16], [-0.31, -1.12, -0.73], [0.99, -0.85, -4.58]]}]}, "structure": {"cell": {"a": 5.959, "c": 28.959}, "sites": [["Sc", "12c", 0, 0, 0.1649], ["C", "18e", 0.3026, 0, 0.25], ["N", "36f", 0.0011, 0.4022, 0.957]], "relaxed_in": "r²SCAN", "starting_structure": "a calculated one from the Materials Project"}, "ground_state": {"method": "r²SCAN", "program": "dft", "energy_above_hull_meV_per_atom": 0, "magnetic_order": "none"}, "run_times": {"this_property": ["HSE06 single point (22 atoms, 16 k-points): 31 s on 16 vCPUs (AMD EPYC).", "HSE06 DFPT permittivity and Born charges with their ground state, 2 runs (22 atoms): 3.0 min (32 k-points) and 3.8 min (16 k-points) on 16 vCPUs.", "Together these used 2.0 vCPU-hours."]}}